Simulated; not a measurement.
{"formula": "Al2S3", "space_group": "Fddd", "property": "refractive index and optical absorption", "method": {"name": "r²SCAN by independent particles, moved to HSE06's gap, without excitons, local fields, phonons or spin–orbit coupling", "program": "dft", "known_error": "In our tests on 54 crystals with direct gaps over 1.2 eV, it missed the refractive index measured below the gap by 3% on average, while Abbe numbers were about a quarter too high, and absorption near the edge was often only half the measured."}, "notes": ["The onsets share the error of HSE06's gap. In our tests on 150 semiconductors to which it gave 1 to 4 eV, HSE06 missed the measured gap by 0.3 eV on average, and was up to about 1 eV too narrow in ionic ones.", "The remaining notes are on the crystal's structure and ground state.", "The gap in r²SCAN is typically 20 to 30% too narrow, by our tests."], "caution": "The crystal's structure or ground state is in some doubt; see the notes after the results.", "structure": {"origin_choice": 2, "cell": {"a": 6.937, "b": 9.918, "c": 20.822}, "sites": [["Al", "16g", 0.125, 0.125, 0.0473], ["Al", "16g", 0.125, 0.125, 0.3749], ["S", "16e", 0.3725, 0.125, 0.125], ["S", "32h", 0.1178, 0.3625, 0.2049]], "relaxed_in": "r²SCAN", "starting_structure": "a calculated one from the Open Quantum Materials Database"}, "values": {"refractive_index_at_long_wavelengths": 2.47, "electronic_permittivity": 6.08, "refractive_index_at_589_nm": 2.57, "refractive_index_at_589_nm_by_polarisation": {"along a": 2.56, "along b": 2.58, "along c": 2.59}, "birefringence_at_long_wavelengths": 0.027, "birefringence_at_589_nm": 0.031, "abbe_number": null, "onset_of_direct_absorption_at_1_per_μm_eV": 3.34, "onset_above_band_gap_eV": 0.86, "onset_of_direct_absorption_at_10_per_μm_eV": 4.23, "direct_absorption_at_589_nm_per_μm": 0, "efficiency_of_an_ideal_solar_cell_0.5_μm_thick_by_direct_absorption_percent": 2.1}, "ground_state": {"method": "r²SCAN", "program": "dft", "energy_above_hull_meV_per_atom": 56, "magnetic_order": "none"}, "notes_on_the_results": {"notes": ["Every transition is moved up by 0.46 eV, which makes the least direct gap 2.69 eV, as in HSE06. The band gap in HSE06 is 2.48 eV, and without phonons nothing is absorbed between the two.", "The transition across r²SCAN's least direct gap, at Γ, is forbidden or nearly so: its Kane energy 2|p|²/m is under 0.01 eV. The first transition at that point whose mean Kane energy is 1 eV or more lies 0.99 eV higher.", "Direct absorption that is under 1 per μm, but can still matter in a thick piece, begins at the least direct gap of 2.69 eV.", "Some polarisation reaches 1 per μm at 3.28 eV, and at 3.40 eV all of them do, a spread of 0.12 eV. By axis, it is first reached at 3.28 eV along a, 3.40 eV along b and 3.39 eV along c.", "Up to 10 eV, the mean ε₂, smoothed by 0.1 eV, has a peak of 13 at 7.9 eV.", "The mean index rises by 0.0855 from 656 to 486 nm, for an Abbe number of 18.4, which doesn't count, since the crystal absorbs at or near those wavelengths.", "Sunlight (AM1.5G) offers 6.5 mA/cm² above the band gap of 2.48 eV, of which a film 500 nm thick on a mirror, with no reflection at its front, absorbs 1.1 by direct transitions. With only the radiative loss of a perfect absorber with that gap, a film's efficiency would be 2.1%.", "The remaining notes are on the crystal's structure and ground state.", "The crystal lies 56 meV per atom above another structure of this formula, one from the Materials Project in space group I4_1/amd."]}, "run_times": {"this_property": ["HSE06 single point with band energies (20 atoms, 32 k-points, bands at 4 k-points): 35 s on 16 vCPUs (Intel Xeon).", "r²SCAN single point with independent-particle optics (20 atoms, 48 k-points, 24-point k-mesh for the optics, 120 bands, k·p interpolation between the k-points): 73 s on 4 vCPUs (Intel Xeon).", "r²SCAN single point with independent-particle optics (20 atoms, 48 k-points, 1 k-point for the optics, 31 empty bands): 16 s on 4 vCPUs (Intel Xeon).", "Together these used 15 vCPU-minutes."]}}